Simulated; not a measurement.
{"formula": "Bi2Se3", "space_group": "R-3m", "property": "sound speeds, the Debye temperature, and rough estimates of the thermal conductivity", "method": {"name": "Christoffel's equation for sound, starting from the crystal as relaxed in revPBE", "program": "dft", "in_general": "The elastic constants, from strained cells in the ground state's own method, give the speeds and the Debye temperature. Cahill's model gives the conductivity of a glass, and Slack's formula a rough one for the crystal, with no scattering calculated and the anharmonicity guessed from Poisson's ratio. In our test on 51 measured crystals, with r²SCAN's elastic constants, Slack's was typically off by a factor of 2.6, either way. The ground state's own program gives the stresses. Our own scripts fit the elastic constants to them, and apply the published formulas."}, "caution": "Some of these results are doubtful; see the notes after them.", "structure": {"cell": {"a": 4.22, "c": 38.822}, "sites": [["Bi", "6c", 0, 0, 0.384], ["Se", "3a", 0, 0, 0], ["Se", "6c", 0, 0, 0.2425]], "relaxed_in": "revPBE", "starting_structure": "a measured one from the Crystallography Open Database"}, "values": {"longitudinal_sound_speed_of_a_polycrystal_in_km/s": null, "shear_sound_speed_of_a_polycrystal_in_km/s": null, "Debye_mean_of_the_sound_speeds_in_km/s": null, "highest_sound_speed_in_any_direction_in_km/s": null, "lowest_sound_speed_in_any_direction_in_km/s": null, "acoustic_impedance_of_a_polycrystal_in_MRayl": null, "Debye_temperature_from_the_elastic_constants_in_K": null, "least_lattice_thermal_conductivity_at_300_K_by_Cahill's_model_in_W/(m_K)": null, "lattice_thermal_conductivity_at_300_K_by_Slack's_formula_in_W/(m_K)": null}, "notes_on_the_results": {"notes": ["Sound, from the elastic constants by the DFT code's revPBE: there are no speeds to give.", "Elastic constants in GPa (atoms relaxed under strains of about 1%, x along a and y in the plane of a and b): C₁₁ = 49.2, C₁₂ = 11.9, C₁₃ = 0.0, C₃₃ = 0.3, C₄₄ = 0.1, C₁₄ = −0.2.", "Hill's mean would give a bulk modulus of 6.9 GPa and a shear modulus of 4.9 GPa. Those may be far off, and don't count as results, since the strain ε₃ costs too little to tell whether the crystal is mechanically stable."], "on_the_method": {"caveats": ["Its layers, chains or molecules are all but unbound in this functional, so its volume probably depends on where the relaxation stopped."]}}, "run_times": {"this_calculation": ["revPBE relaxation in a fixed cell for the elastic constants, 4 runs (5 atoms, 338 k-points): from 15 s to 35 s (both of those: 4 steps) on 16 vCPUs (Intel Xeon), summing to 2.0 min.", "revPBE relaxation in a fixed cell for the elastic constants (5 atoms, 338 k-points, 1 step): 6 s on 4 vCPUs (Intel Xeon).", "revPBE single point for the elastic constants (5 atoms, 338 k-points): 5 s on 4 vCPUs (Intel Xeon).", "Together these used 33 vCPU-minutes."]}}